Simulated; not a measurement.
{"formula": "C14H14N2S3", "space_group": "P-1", "property": "Bader charges", "method": {"name": "r²SCAN+rVV10, with Bader's analysis of the density", "program": "our DFT code", "known_error": "In our tests on over 100 crystals, our DFT code's and VASP's mean charges of an element differed by 0.01 e in the median, and by about 0.3 e at most, in perchlorates, where our DFT code's match a calculation with all the electrons."}, "notes": ["Sites are numbered by element in the order of the structure's list, and are given only where an element's atoms differ by 0.05 e or more.", "A Bader charge is not an oxidation state: in a salt it's usually smaller, and in an alloy it also counts how the atoms share the space.", "Our own script averages the atoms' charges, and gives any maximum of the density on a bond between two like atoms of a non-metal or metalloid to those atoms.", "The remaining notes are on the crystal's structure and ground state.", "In a crystal of molecules, the gap in r²SCAN+rVV10 was typically 35 to 45% narrower than by G₀W₀ in our tests."], "structure": {"cell": {"a": 7.749, "b": 9.475, "c": 10.587, "alpha": 65.81, "beta": 77.78, "gamma": 79.19}, "sites": [["C", "2i", 0.0408, 0.2261, 0.4607], ["C", "2i", 0.047, 0.8138, 0.6197], ["C", "2i", 0.0274, 0.3024, 0.9925], ["C", "2i", 0.0535, 0.6782, 0.4709], ["C", "2i", 0.0937, 0.1437, 0.0504], ["C", "2i", 0.1048, 0.3752, 0.8567], ["C", "2i", 0.2238, 0.7574, 0.6339], ["C", "2i", 0.2212, 0.0965, 0.9587], ["C", "2i", 0.231, 0.623, 0.4835], ["C", "2i", 0.2325, 0.1688, 0.4786], ["C", "2i", 0.2863, 0.8257, 0.1341], ["C", "2i", 0.3116, 0.9412, 0.9863], ["C", "2i", 0.3168, 0.6618, 0.5656], ["C", "2i", 0.4073, 0.2604, 0.2068], ["H", "2i", 0.0127, 0.3546, 0.5919], ["H", "2i", 0.0259, 0.1119, 0.3273], ["H", "2i", 0.0742, 0.6387, 0.9529], ["H", "2i", 0.0471, 0.0639, 0.1545], ["H", "2i", 0.0782, 0.4949, 0.787], ["H", "2i", 0.1611, 0.7758, 0.1586], ["H", "2i", 0.2435, 0.0713, 0.5794], ["H", "2i", 0.2826, 0.8822, 0.2061], ["H", "2i", 0.2888, 0.7875, 0.6992], ["H", "2i", 0.2992, 0.2609, 0.4778], ["H", "2i", 0.3007, 0.5493, 0.4284], ["H", "2i", 0.3937, 0.7308, 0.1544], ["H", "2i", 0.4538, 0.6164, 0.5789], ["H", "2i", 0.4514, 0.6723, 0.9891], ["N", "2i", 0.4063, 0.9145, 0.88], ["N", "2i", 0.4849, 0.7677, 0.9004], ["S", "2i", 0.2579, 0.2506, 0.7991], ["S", "2i", 0.3276, 0.4411, 0.1931], ["S", "2i", 0.3663, 0.09, 0.3555]], "relaxed_in": "r²SCAN+rVV10", "starting_structure": "a measured one from the Crystallography Open Database"}, "values": {"mean_charges_e": {"C": -0.01, "H": 0.09, "N": -0.83, "S": 0.17}, "charges_of_unlike_sites_e": {"C1": -0.02, "C2": -0.04, "C3": 0.0, "C4": -0.05, "C5": -0.01, "C6": -0.28, "C7": -0.05, "C8": -0.22, "C9": -0.05, "C10": -0.1, "C11": -0.05, "C12": 0.7, "C13": -0.04, "C14": 0.06, "H1": 0.05, "H2": 0.05, "H3": 0.08, "H4": 0.06, "H5": 0.13, "H6": 0.06, "H7": 0.07, "H8": 0.06, "H9": 0.05, "H10": 0.07, "H11": 0.05, "H12": 0.04, "H13": 0.05, "H14": 0.47, "N1": -0.8, "N2": -0.87, "S1": 0.27, "S2": 0.05, "S3": 0.19}, "mean_basin_volumes_Å3": {"C": 10.5, "H": 6.1, "N": 13.7, "S": 27.3}}, "ground_state": {"method": "r²SCAN+rVV10", "program": "our DFT code", "energy_above_hull_meV_per_atom": 211, "magnetic_order": "none"}, "notes_on_the_results": {"notes": ["The remaining notes are on the crystal's structure and ground state.", "Its volume ends 7% smaller than in the measured structure from which it began. The calculation leaves out thermal and zero-point expansion."]}, "run_times": {"this_property": ["Our DFT code, r²SCAN+rVV10 single point with Bader charges (66 atoms, 60 k-points): 39 s on 16 vCPUs (AMD EPYC)."]}}